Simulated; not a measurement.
{"formula": "Ba2Pt4BiSb3", "space_group": "P-4m2", "property": "optical response and colour of a metal", "method": {"name": "r²SCAN+rVV10", "program": "dft", "known_error": "In our tests on 21 metals, its reflectance near 633 nm missed the measured one by 4 percentage points in the median, but by 19 to 28 in copper, TiN and AuAl₂, and in an earlier test by 38 in VN."}, "notes": ["The spectrum is that of independent particles, without local fields or spin–orbit coupling. The free electrons' damping isn't calculated, but taken as 0.1 eV. The transitions between bands are smeared by 0.1 eV, and their lifetimes, which would smooth peaks and dips, are left out.", "A reflectance is a flat surface's at normal incidence, and the colour is that of its mirror reflection in daylight. They and ε are means over polarisations. The film is free-standing and has that mean ε, and the sunlight is AM1.5G. The sphere is far smaller than the wavelength, and a value for a range is a mean over photon energy. The dip is the lowest clear local minimum from 390 to 750 nm, and its place is only rough.", "The lowest plasmon is taken as the first energy at which ε₁ rises through zero with an ε₂ under 2, or under 5 if that zero is sharp. The strongest peak of energy loss can lie far higher. Over 8 eV ε₁ often grazes zero, so the plasmon can be many eV wide, and another zero could have counted. Its energy hasn't been tested against measurement."], "values": {"unscreened_plasma_energy_of_free_electrons_eV": 3.89, "least_unscreened_plasma_energy_over_polarisations_eV": 2.36, "polarisation_of_plasmon_and_onset": "across c", "lowest_plasmon_eV": 12.19, "interband_onset_eV": null, "reflectance_percent": {"450 nm": 36, "550 nm": 49, "633 nm": 53, "650 nm": 53}, "permittivity_at_633_nm": {"ε1": -3.4, "ε2": 13}, "dip_in_reflectance": {"wavelength_nm": 470, "reflectance_percent": 34}, "interband_ε2": {"0.5 eV": 60, "0.75 eV": 33, "1 eV": 21, "1.25 eV": 25, "1.5 eV": 18, "2 eV": 13, "3 eV": 9.0, "5 eV": 8.4}, "plasmonic_quality_−ε1/ε2_at_633_nm": 0.26, "colour_CIELAB": {"L*": 75, "a*": 1, "b*": 14, "C*": 14}, "sunlight_absorbed_by_an_opaque_piece_percent": 44, "daylight_through_a_10_nm_film_percent": 39, "width_of_hyperbolic_range_eV": 0.0, "absorption_of_a_small_sphere_in_water_um2_per_um3": {"400 to 700 nm": 23, "700 to 1350 nm": 7.3}, "mean_interband_ε2_from_800_to_2500_nm": 28}, "structure": {"cell": {"a": 4.796, "c": 10.621}, "sites": [["Ba", "2g", 0, 0.5, 0.242], ["Pt", "1a", 0, 0, 0], ["Pt", "1b", 0.5, 0.5, 0], ["Pt", "2g", 0, 0.5, 0.6284], ["Bi", "1c", 0.5, 0.5, 0.5], ["Sb", "1d", 0, 0, 0.5], ["Sb", "2g", 0, 0.5, 0.8794]], "relaxed_in": "r²SCAN+rVV10", "starting_structure": "a calculated one from the Alexandria database"}, "ground_state": {"method": "r²SCAN+rVV10", "program": "dft", "energy_above_hull_meV_per_atom": 14, "magnetic_order": "none"}, "notes_on_the_results": {"notes": ["The free electrons' plasma energy is 3.89 eV (4.5 across c and 2.4 along c). The plasmon is given for light polarised across c, where the crystal conducts best. That polarisation's ε₁ first rises through zero at 2.67 eV, but with an ε₂ of 8.6 that is too damped to count as a plasmon. The lowest zero that is sharp, or has little loss, is the plasmon at 12.19 eV.", "Up to 8 eV, the mean ε₂ of the transitions between bands has local peaks of 9.3 at 2.9 eV and 8.6 at 5.2 eV. For light polarised across c, the ε₂ of the transitions between bands is already over 1 at 0.3 eV, the lowest energy that is looked at, so no onset is given. A clear window, in which it stays under 1 just above the plasmon, is looked for only where the plasmon lies under 5 eV.", "Between 0.5 and 5 eV, a small sphere of it in water absorbs with its most prominent peak at 2.44 eV, where its cross-section for each volume is 29 μm² per μm³ and ε is 0.38 + 4.7i for the polarisation that absorbs most. By 5 eV that cross-section has risen further, to 44. The sphere's plasmon needs ε₁ near −3.5 and a small ε₂.", "From 6.39 eV to 7.30 eV, ε₁ is negative for one polarisation and positive for another, and that is the widest of several such stretches. But to count as hyperbolic it has to be larger in size than ε₂ in both, and no such range is 0.05 eV wide. Within that stretch it comes nearest at 7.16 eV, where ε is −1.2 + 6.0i across c and 1.1 + 6.5i along c."]}, "run_times": {"this_property": ["r²SCAN+rVV10 single point with independent-particle optics (10 atoms, 256 k-points, 128-point k-mesh for the optics, 176 bands, k·p interpolation between the k-points): 2.5 min on 4 vCPUs (AMD EPYC)."]}}